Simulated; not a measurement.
{"formula": "K2AgVCl6", "space_group": "C2/m", "property": "magnetic ground state among collinear orders", "method": {"name": "r²SCAN+U+rVV10 (U = 1 eV on V)", "program": "dft", "known_error": "On oxides and halides with a U in our tests, it told rightly whether a magnet has a net moment or is an antiferromagnet in 158 of 184, missed measured ordered moments by 0.3 μB on average, and gave an order to 10 of 11 that really have none. Its competing phases and elements may have used any of our builds. Put on one zero, their energies agreed within 0.13 meV per atom in nine of ten, but about one magnetic run in fifty ended in another state."}, "notes": ["The moments are spins alone, and a site's is that within a sphere whose radius is about 0.4 of its atom's shortest bond.", "In our tests on five chlorides and bromides, the gap in r²SCAN with a U was up to 1.5 eV too narrow.", "With a U, an order of the d orbitals can distort a crystal far more than it really does."], "caution": "Some of these results are doubtful; see the notes after them.", "values": {"magnetic_order": "antiferromagnetic", "kind_of_order_is_decided_in_this_method": false, "net_moment_μB_per_formula_unit": 0.0, "site_moments_μB": {"V": [1.76, -1.76]}, "list_of_orders": [{"order": "the ground state's order (spins opposed in all of the V–V pairs at 6.61 Å and none at 6.74 Å)", "energy_meV_per_magnetic_atom": -0.3}, {"order": "spins opposed in all of the V–V pairs at 6.61 Å and half at 6.74 Å", "energy_meV_per_magnetic_atom": -0.2}, {"order": "parallel spins", "energy_meV_per_magnetic_atom": 0}, {"order": "spins opposed in none of the V–V pairs at 6.61 Å and half at 6.74 Å", "energy_meV_per_magnetic_atom": 0.1}]}, "structure": {"cell": {"a": 11.605, "b": 6.84, "c": 6.613, "beta": 103.7}, "sites": [["K", "4i", 0.328, 0, 0.2625], ["Ag", "2a", 0, 0, 0], ["V", "2c", 0, 0, 0.5], ["Cl", "4i", 0.1716, 0, 0.7985], ["Cl", "8j", 0.088, 0.2458, 0.3302]], "relaxed_in": "r²SCAN+U+rVV10 (U = 1 eV on V)", "starting_structure": "a calculated one, made by putting other elements into a structure from the Materials Project or the Crystallography Open Database and relaxing it with the learned potential PET-OMat"}, "ground_state": {"method": "r²SCAN+U+rVV10", "program": "dft", "energy_above_hull_meV_per_atom": 22}, "notes_on_the_results": {"notes": ["By their coarse meshes of k-points, the list's energies can be several meV off.", "The lowest orders that were compared lie within 1 meV per magnetic atom of each other, so in this method the crystal would order only below about 10 K, if at all, unless other pairs of spins couple more strongly.", "The crystal's relaxation began in space group P-3m1 with 10 atoms in the primitive cell, and didn't keep that symmetry.", "Another structure of this formula, one from Alexandria in space group P-1, lies 17 meV per atom below the crystal.", "The magnetic order is undecided, since the lowest states are too close to rank with confidence. One of them has a net moment of 2.0 μB per formula unit, and the values are for another. Spins are opposed in all of the V–V pairs at 6.61 Å and in none at 6.74 Å. The spins form alternating (001) layers, 6.4 Å apart. With its spins parallel, the net moment is 2.00 μB per formula unit, which counts the spin outside the spheres too.", "This is the lowest state found from 11 collinear starts. The list's distances and energies, per V, are from rougher runs with fewer k-points, on the structure relaxed from parallel spins. With the full k-points, and relaxed only where that promised a gain, this state lies 0.3 meV per V below parallel spins. Relaxing this order promised next to no gain, so its structure is the one to which the parallel start relaxed. The gap depends on the order: in r²SCAN+U+rVV10 and on the same k-points, another state, with a net moment of 2.0 μB per formula unit, has a gap that is 0.06 eV narrower. In the rougher runs, an opposed order at −0.2 meV per V has a gap in r²SCAN+U+rVV10 that is 0.12 eV wider than parallel spins'. The list leaves out further states, from +0.2 up.", "The electrons with a U may settle in several states, and this is the lowest that a search found in this cell. The orbitals with a U have less symmetry than the starting structure, and the atoms were free to follow. A run that starts from free atoms' orbitals, with high parallel spins, ends instead in a metal. That lies 35 meV per atom above the lowest state that a search of the orbitals finds, with both on a starting guess that a learned potential had relaxed and DFT hadn't."]}}